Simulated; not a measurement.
{"formula": "Ba2CdZnAs2F2", "space_group": "P-4m2", "property": "electric field gradients and quadrupole couplings", "method": {"name": "r²SCAN", "program": "dft", "known_error": "In our tests on 74 crystals, 83 quadrupole couplings of various elements lay typically 10% from the measured ones, and within 25% four times in five, though small ones can be far off."}, "notes": ["The gradients are for atoms at rest. Vzz is the tensor's principal value of largest size. A coupling is the size of eQVzz/h, for the isotope's tabulated quadrupole moment Q (Stone, IAEA, INDC(NDS)-0833, 2021). A site's number counts its element's sites in the structure's order."], "caution": "Some of these results are doubtful; see the notes after them.", "structure": {"cell": {"a": 4.337, "c": 9.582}, "sites": [["Ba", "2g", 0, 0.5, 0.342], ["Cd", "1a", 0, 0, 0], ["Zn", "1b", 0.5, 0.5, 0], ["As", "2g", 0, 0.5, 0.8336], ["F", "1c", 0.5, 0.5, 0.5], ["F", "1d", 0, 0, 0.5]], "relaxed_in": "r²SCAN", "starting_structure": "a calculated one from the Open Quantum Materials Database"}, "values": {"sites": {"Ba": {"Vzz_1e21_V_per_m2": 2.67, "asymmetry": 0.02, "isotope": "137Ba", "quadrupole_coupling_size_MHz": 15.3, "highest_NQR_line_MHz": 7.63}, "Cd": {"Vzz_1e21_V_per_m2": -1.26, "asymmetry": 0.0}, "Zn": {"Vzz_1e21_V_per_m2": -0.66, "asymmetry": 0.0, "isotope": "67Zn", "quadrupole_coupling_size_MHz": 1.94, "highest_NQR_line_MHz": 0.583}, "As": {"Vzz_1e21_V_per_m2": -2.18, "asymmetry": 0.89, "Vzz_axis": "at right angles to c", "isotope": "75As", "quadrupole_coupling_size_MHz": 16.4, "highest_NQR_line_MHz": 9.21}, "F1": {"Vzz_1e21_V_per_m2": 0.43, "asymmetry": 0.0}, "F2": {"Vzz_1e21_V_per_m2": 0.42, "asymmetry": 0.0}}}, "ground_state": {"method": "r²SCAN", "program": "dft", "energy_above_hull_meV_per_atom": 18, "magnetic_order": "none"}, "notes_on_the_results": {"notes": ["By Löwdin's projections, As's p orbital along the axis of Vzz holds 1.48 electrons, and the two across it 1.47 each on average. These counts move charge from anions to cations, so they compare only between sites with like neighbours, and to about 0.03 electron. In our tests an imbalance of under 0.2 electron followed the gradient poorly.", "Where the asymmetry is near 1, Vzz's sign and axis say little.", "The remaining notes are on the crystal's structure and ground state.", "At its size, the gap in r²SCAN is typically 20 to 40% too narrow, by our tests, and can be under half the real one."]}, "run_times": {"this_property": ["r²SCAN single point with electric field gradients (8 atoms, 216 k-points): 25 s on 4 vCPUs (Intel Xeon).", "r²SCAN single point (8 atoms, 216 k-points): 27 s on 4 vCPUs (Intel Xeon).", "Together these used 3.5 vCPU-minutes."]}}